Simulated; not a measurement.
{"formula": "Nb4Mn5Al", "space_group": "P4/mmm", "property": "orbital make-up of the electronic states", "method": {"name": "r²SCAN, with Löwdin's projections of the states", "program": "our DFT code", "known_error": "In our tests on 61 crystals, our DFT code and VASP agreed within 0.05 eV on a centre and 1 point on a share nine times in ten, but another choice of orbitals often changes a share by 10 to 60% of itself, and typically moves a centre by 0.1 eV, or by 0.3 for an early metal's d and 0.7 for a metal's p."}, "notes": ["Our DFT code projects the states on free atoms' orbitals, made orthogonal by Löwdin's method, and our own script averages over energy, so counts and shares are approximate.", "A shell's centre is the mean energy of the middle 80% of its filled states, over all its element's atoms, and its marks are the means around their 10% and 90% points. Its count includes its share of the bonds, so a formally empty shell has one too.", "Energies are from the Fermi level, and states are counted down to −12 eV, or −17 for Nb 4d and Al 3p. A shell may have gaps between its marks, so its centre is a mean and needn't be a level. Weight in a distant band can pull a mark far out, and the centre too.", "Densities of states are of both spins, and are converged to about 5%, except beside narrow peaks and in dips. Those at the Fermi level are averaged over about 0.1 eV, so beside a steep edge they take in its tail.", "The rest of the states lies in shells that aren't named, such as most elements' outer s, or in no orbital, as between the atoms. Most metals' empty p shells aren't projected on, so their neighbours' counts and shares take in part of that weight.", "The remaining notes are on the crystal's structure and ground state.", "r²SCAN can give a metal moments that are too large, or that the real one lacks, and can choose the wrong order.", "r²SCAN's large moments on Mn made several metals' volumes over 5% too large in our tests."], "caution": "The crystal's structure or ground state is in some doubt; see the notes after the results.", "structure": {"cell": {"a": 3.056, "c": 15.652}, "sites": [["Nb", "2g", 0, 0, 0.0973], ["Nb", "2g", 0, 0, 0.2918], ["Mn", "1c", 0.5, 0.5, 0], ["Mn", "2h", 0.5, 0.5, 0.1955], ["Mn", "2h", 0.5, 0.5, 0.4012], ["Al", "1b", 0, 0, 0.5]], "relaxed_in": "r²SCAN", "starting_structure": "a calculated one from the Alexandria database"}, "values": {"filled_shells": {"Nb 4d": {"electrons_per_atom": 4.3, "centre_eV": -2.72, "lower_mark_eV": -4.4, "upper_mark_eV": -1.0}, "Mn 3d": {"electrons_per_atom": 5.8, "centre_eV": -2.31, "lower_mark_eV": -4.0, "upper_mark_eV": -0.9}, "Al 3p": {"electrons_per_atom": 2.6, "centre_eV": -3.53, "lower_mark_eV": -6.9, "upper_mark_eV": -0.9}}, "states_at_the_fermi_level_per_eV_per_atom": 0.4, "mean_states_per_eV_per_atom_in_ranges_from_the_fermi_level": {"−1.5 to 0 eV": 0.88, "−0.3 to 0 eV": 0.4, "0 to 0.3 eV": 0.45, "0 to 1.5 eV": 1.2}, "shares_at_the_fermi_level_percent": {"Mn 3d": 41, "Nb 4d": 38, "Al 3p": 5, "the rest": 16}, "states_at_the_fermi_level_per_eV_per_atom_of_its_element": {"Nb 4d": 0.37, "Mn 3d": 0.33, "Al 3p": 0.21}}, "ground_state": {"method": "r²SCAN", "program": "our DFT code", "energy_above_hull_meV_per_atom": 104, "magnetic_order": "ferromagnetic", "kind_of_order_is_decided_in_this_method": false}, "notes_on_the_results": {"notes": ["Within 1.5 eV of the Fermi level the density of states, per eV and atom and averaged over about 0.1 eV, is highest (2.23) at +1.05 eV. Within 1.5 eV of the Fermi level it is lowest (0.39) at −0.10 eV.", "The remaining notes are on the crystal's structure and ground state.", "The magnetic order is undecided, since the lowest states are too close to rank with confidence."]}, "run_times": {"this_property": ["Our DFT code, r²SCAN single point with density of states (10 atoms, 432 k-points, 2,205-point k-mesh for the density of states, spin-polarised): 37 s on 16 vCPUs (AMD EPYC)."]}}